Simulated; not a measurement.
{"formula": "Ca4BiPO", "space_group": "I4mm", "property": "refractive index and optical absorption", "method": {"name": "r²SCAN by independent particles, moved to HSE06's gap, without excitons, local fields, phonons or spin–orbit coupling", "program": "dft", "known_error": "In our tests on 54 crystals with direct gaps over 1.2 eV, it missed the refractive index measured below the gap by 3% on average, while Abbe numbers were about a quarter too high, and absorption near the edge was often only half the measured."}, "notes": ["If p, d or f levels of Bi form a band edge, spin–orbit coupling mixes them, which can shrink the spread between polarisations.", "The onsets share the error of HSE06's gap. In our tests on 56 compounds of Tl, Pb or Bi, HSE06 without spin–orbit coupling missed the measured gap by 0.5 eV on average, and was usually too wide.", "Coordinates of k are in the reciprocal axes of the conventional cell.", "The remaining notes are on the crystal's structure and ground state.", "Without spin–orbit coupling, the gap in r²SCAN of a compound of Pb, Bi or Po can be far wider than the real one, as it is in PbTe and Bi₂Te₃.", "With spin–orbit coupling a gap in r²SCAN is usually too narrow, so it needn't be nearer the real one than the gap without."], "caution": "Some of these results are doubtful; see the notes after them.", "structure": {"cell": {"a": 4.585, "c": 16.238}, "sites": [["Ca", "2a", 0, 0, 0], ["Ca", "2a", 0, 0, 0.3528], ["Ca", "4b", 0, 0.5, 0.1549], ["Bi", "2a", 0, 0, 0.8031], ["P", "2a", 0, 0, 0.5308], ["O", "2a", 0, 0, 0.1409]], "relaxed_in": "r²SCAN", "starting_structure": "a calculated one from the Open Quantum Materials Database"}, "values": {"refractive_index_at_long_wavelengths": 2.71, "electronic_permittivity": 7.33, "refractive_index_at_589_nm": 3.16, "refractive_index_at_589_nm_by_polarisation": {"across c": 3.24, "along c": 3.0}, "birefringence_at_long_wavelengths": 0.063, "birefringence_at_589_nm": 0.231, "abbe_number": null, "onset_of_direct_absorption_at_1_per_μm_eV": 1.9, "onset_above_band_gap_eV": 0.16, "onset_of_direct_absorption_at_10_per_μm_eV": 2.65, "direct_absorption_at_589_nm_per_μm": 5.0, "efficiency_of_an_ideal_solar_cell_0.5_μm_thick_by_direct_absorption_percent": 22.1}, "ground_state": {"method": "r²SCAN", "program": "dft", "energy_above_hull_meV_per_atom": 7, "magnetic_order": "none"}, "notes_on_the_results": {"notes": ["Every transition is moved up by 0.33 eV, which makes the least direct gap 1.90 eV, as in HSE06. The band gap in HSE06 is 1.75 eV, and without phonons nothing is absorbed between the two.", "The transition across r²SCAN's least direct gap, at the zone-boundary point k = (0, 0, 1), is allowed: its Kane energy 2|p|²/m is 3.76 eV, as a mean over polarisations (5.6 across c and 0.00 along c). That is summed over the 2 transitions within about 0.03 eV of the lowest.", "Some polarisation reaches 1 per μm at 1.90 eV, and at 2.54 eV all of them do, a spread of 0.64 eV. By axis, it is first reached at 1.90 eV across c and 2.54 eV along c.", "Up to 9 eV, the mean ε₂, smoothed, has a peak of 14 at 3.8 eV.", "Light of 589 nm lies above the direct gap, so the index there is the real part of a complex one, which we haven't tested and which can change fast with the wavelength. The mean index rises by 0.1177 from 656 to 486 nm, for an Abbe number of 18.3, which doesn't count, since the crystal absorbs at or near those wavelengths.", "Sunlight (AM1.5G) offers 21.1 mA/cm² above the band gap of 1.75 eV, of which a film 500 nm thick on a mirror, with no reflection at its front, absorbs 16.6 by direct transitions. With only the radiative loss of a perfect absorber with that gap, a film's efficiency would be 22.1%.", "Spin–orbit coupling, which is left out, narrows the least direct gap by 0.49 eV, and may move the onsets by as much. The absorption at 589 nm could then be much stronger. A solar cell's efficiency could be far from this one."]}, "run_times": {"this_property": ["HSE06 single point with band energies (7 atoms, 147 k-points, bands at 3 k-points): 48 s on 16 vCPUs (AMD EPYC).", "r²SCAN single point with independent-particle optics, 2 runs (7 atoms, 100 k-points): 11 s (1 k-point for the optics, 33 empty bands) and 96 s (52 empty bands) on 4 vCPUs (AMD EPYC).", "Together these used 20 vCPU-minutes."]}}